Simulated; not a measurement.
{"what": "the Si 2p, Ga 2p and N 1s XPS lines at a defect", "defect": "a vacancy of N", "place": "1.5 Å into the amorphous Si₃N₄ from interface 1, the Ga face, (0001), of GaN under Si₃N₄", "stack": "Si₃N₄ on the polar faces of GaN", "series": ["XPS lines: the N vacancy in a stack of Si₃N₄ on the polar faces of GaN, by its depth at interface 1, the Ga face, (0001), of GaN under Si₃N₄"], "model": "The clean cell has 292 atoms and is 11.5 × 11.5 Å in the plane. It repeats 12 Å of GaN and 11 Å of amorphous Si₃N₄, with no vacuum. In the plane the GaN has r²SCAN's lattice constant (a = 3.184 Å). The film is one small network of about 3.0 g/cm³, which stands in for the glass. 10% of its atoms are H, which its band edges and permittivity leave out. Interface 1 has 13 Ga–N bonds to the film. Interface 2 has seven N–Si bonds to the film, with three threefold N atoms left unbonded to it. Both faces' bonding was chosen by counting electrons, to fill every bond and to offset the crystal's polarisation. In r²SCAN the highest filled level, which lies mostly on N in the film, is 0.4 eV over the channel's valence edge. The cell has one twofold N atom, five fourfold N atoms and one fivefold Si atom. The cell is one of 48 networks that were annealed by switching bonds under a model of springs, with 21 H atoms on chosen sorts of site. The learned potential PET-MAD relaxed the lowest, and r²SCAN chose among eight for a low energy, a clean gap, a small field in the channel and a usual density. The cell was aged until 47 anneals and pushes with PET-MAD proposed nothing that r²SCAN put 0.01 eV lower. r²SCAN then relaxed its atoms and its period. A real interface has many local structures, and this is only one.", "method": "XPS binding energies by ΔSCF in VASP 6.6.1, with plane waves to 420 eV and PAW potentials, in the screened hybrid HSE06, the meta-GGA r²SCAN and the GGA PBEsol, each self-consistent. A binding energy is the total energy with one core electron taken from one atom, less the ground state's, with the atoms held. The valence electrons relax about the hole. The hole is spherical and has no spin, and the other core electrons are frozen, so there are no multiplets, spin–orbit splittings, satellites or widths. The structures were relaxed beforehand in our DFT code's HSE06. The runs have the one k-point (¼, ¼, ¼). The electron leaves the cell, and the hole's periodic images are removed by this study's own solution of Komsa and Pasquarello's model, with the layers' calculated optical permittivities. That leaves a lone hole at its nearest interface, with the thick layer on each side going on for ever, and with any layer of under 8.5 Å between them as it is. No layer has free carriers. The defect has the lowest form that a search found near its site, from starts that were built by rule or proposed by learned potentials. It's named as it was built, and its bonds show what it became. Only a few of the added and near atoms have a hole. Most near ones were picked for a bond to an added atom or for the largest change of their potential in our DFT code, so they aren't typical. Each charge has the spin that a search for lower electronic states found in our DFT code, and keeps it with the hole. Of the charges that stayed at the defect, those given are up to three that HSE06 has lowest as the Fermi level crosses the gap of GaN, with the one at its top, and the neutral one of a bare O vacancy. None under −4 was tried, and those over +4 only for some impurities and added protons. The defect's own images are removed by that model too, with static permittivities, and its cell is lined up with the clean stack at the far atoms. The PAW files are Ga_d, H, N and Si_GW. VASP's warning from BRMIX comes once, as a charged cell's run starts from neutral atoms' densities, and is harmless there. Where mixing didn't settle, a run went on by direct minimisation, and any error from FEXCP is that first try's.", "known_errors": "Against measurements, this study's HSE06 values (r²SCAN's at metals) were off on average by 0.32 eV (28.4%) in 55 shifts of atoms at interfaces or defects (with the right sign in 50 of the 51 of 0.3 eV or more), 0.33 eV (12.1%) in 16 shifts between layers (with the right sign in 16 of the 16 of 0.3 eV or more) and 0.42 eV (42% of a typical shift of 1 eV) in 38 lines counted from another element's or from a metal's Fermi level. Our marks are 25% with nine right signs in ten for each of the first two groups, and 0.5 eV for the third. By those, the first misses. Without GeO₂'s values, whose miss led us to change Ge's PAW file, the first group was 0.29 eV (26.6%) off, and the first misses. 49 more measured values have no calculated one. A measured peak's assignment to a bonding is itself often inferred, and some were measured on another shell, as Ga's and Ge's 3d. Of the shifts in the first two groups, Si's 36 were 0.20 eV (10.8%) off; Ga's 6 were 0.39 eV (55%) off, too small. As a test of the frozen core, HSE06's shifts between gas molecules were set against all-electron ΔSCF in PySCF: Si 2p was, on average over 5 shifts, 0.26 eV (12%) too large; Ga 2p was, on average over 2 shifts, 0.08 eV (5%) too large; N 1s was, on average over 5 shifts, 0.07 eV (2%) off. In r²SCAN, a cell of twice the area moved six shifts in three clean stacks by up to 0.04 eV (4% of a shift of 1 eV), and a 4 × 4 mesh of k-points by up to 0.01. A shift between two layers includes this model's interface dipole. Its error can only be judged from the band offsets, which have the functional's own error too. In our DFT code's HSE06 its barrier for holes from amorphous Si₃N₄ into GaN, at its (0001) face, is 0.10 eV (23%) over the median of 4 laboratories' measurements, which span 1.6 eV. In our DFT code's HSE06 its barrier for holes from GaN into amorphous Si₃N₄, at its (000-1) face, is 0.51 eV (11% of the latter layer's calculated gap) under the median of 2 laboratories' measurements. Over this study's defects the size checks average 0.02, 0.03 and 0.07 eV at charges 0, ±1 and ±2 (about 9, 3 and 6% of the initial-state changes), though far-reaching forms have none. At ±3 and ±4, where few have one, the correction for the defect's images averages 0.4 eV (25%). No higher charge has one, so those are the least sure. ", "notes": ["With the defect in charge +1, the stack's own bond N153–H154 has broken.", "With the defect in charge −1, the stack's own bond N153–H154 has broken."], "conventions": "A shift is positive where the binding energy is higher, and counts from a layer's mean line in the clean stack: Si 2p from that of the amorphous Si₃N₄ and Ga 2p and N 1s from that of the GaN. A mean line is that of the layer's regular inner atoms, with their mean initial state and the mean screening of up to three of them. A shift's initial-state part is that of the core's Kohn–Sham level in the ground state, and its final-state part is the rest, which comes from how the hole is screened. Each binding energy is calculated as a difference from the same line in a gas, and put on an absolute scale by the measured Si 2p at 107.3 eV in SiH₄ (as given in Ozaki, arXiv:1607.05544, 2016) and N 1s at 405.56 eV in NH₃ (as given in Huang, J. Chem. Theory Comput., 20, 7990, 2024). A shift uses no measured value. The valence edge of GaN is its bulk's, at the layer's middle in the clean stack, in each functional's own bands, and a crystal's includes spin–orbit coupling. Its distance from this cell's last filled level is our DFT code's, with r²SCAN's for PBEsol. A measurement from the Fermi level is higher by that level's height over the edge. An IAO charge is an atom's charge in our DFT code's intrinsic atomic orbitals, in HSE06, without the hole. Atoms keep their numbers in the clean stack. A depth counts from the plane that divides two layers, which an interface's own atoms can lie on either side of. Interface 1 is the Ga face, (0001), of GaN under Si₃N₄. Interface 2 is the N face, (000-1), of GaN under Si₃N₄. Added atoms follow the last. A change is an atom's binding energy with the defect, less its own in the clean stack. Places in Å count from the defect's centre, with z across the layers. A size check is what a cell of twice the area, relaxed again, would add to a line's initial-state part, going by the potential at that atom in our DFT code's HSE06. The values don't include it.", "mean_lines_of_the_clean_stack": [{"line": "Ga 2p", "layer": "GaN", "inner_atoms": 45, "of_which_a_hole_counts_in_the_mean": 1, "shift_eV": "the zero", "Ga 2p binding energy from the valence edge of GaN, less that of gaseous GaCl₃ from the vacuum, eV": {"HSE06": -11.12, "r²SCAN": -10.55, "PBEsol": -10.24}, "standard_deviation_of_their_initial_state_shifts_in_PBEsol_eV": 0.06, "slope_of_the_layer's_initial_state_shifts_along_z_in_PBEsol_eV_per_nm": -0.04, "part of the line that is screening by the other layers, in the continuum model, eV": 0.02}, {"line": "N 1s", "layer": "GaN", "inner_atoms": 45, "of_which_a_hole_counts_in_the_mean": 1, "shift_eV": "the zero", "N 1s binding energy from the valence edge of GaN, eV": {"HSE06": 395.25, "r²SCAN": 395.7, "PBEsol": 396.15}, "standard_deviation_of_their_initial_state_shifts_in_PBEsol_eV": 0.08, "slope_of_the_layer's_initial_state_shifts_along_z_in_PBEsol_eV_per_nm": -0.04, "part of the line that is screening by the other layers, in the continuum model, eV": 0.02}, {"line": "Si 2p", "layer": "amorphous Si₃N₄", "inner_atoms": 28, "of_which_a_hole_counts_in_the_mean": 3, "shift_eV": "the zero", "Si 2p binding energy from the valence edge of GaN, eV": {"HSE06": 100.07, "r²SCAN": 100.55, "PBEsol": 100.65}, "standard_deviation_of_their_initial_state_shifts_in_PBEsol_eV": 0.45, "slope_of_the_layer's_initial_state_shifts_along_z_in_PBEsol_eV_per_nm": 0.22, "part of the line that is screening by the other layers, in the continuum model, eV": -0.03}, {"line": "N 1s", "layer": "amorphous Si₃N₄", "inner_atoms": 38, "of_which_a_hole_counts_in_the_mean": 3, "shift_eV": {"HSE06": 0.13, "r²SCAN": 0.16, "PBEsol": 0.1}, "N 1s binding energy from the valence edge of GaN, eV": {"HSE06": 395.39, "r²SCAN": 395.87, "PBEsol": 396.26}, "standard_deviation_of_their_initial_state_shifts_in_PBEsol_eV": 0.32, "slope_of_the_layer's_initial_state_shifts_along_z_in_PBEsol_eV_per_nm": 0.22, "part of the line that is screening by the other layers, in the continuum model, eV": -0.03}], "the_same_atoms_in_the_clean_stack": [{"atom": "Si218", "place": "2.0 Å into the amorphous Si₃N₄ from interface 1", "bonds_angstrom": {"N276": 1.724, "N240": 1.766, "N269": 1.767, "N153": 1.862}, "iao_charge": 1.47, "Si 2p shift, eV": {"HSE06": 0.1, "r²SCAN": 0.08, "PBEsol": 0.09}, "parts_of_PBEsol's_shift_eV": {"initial_state": 0.15, "final_state": -0.06}}, {"atom": "Ga142", "place": "0.5 Å into the GaN from interface 1", "bonds_angstrom": {"N126": 1.945, "N121": 1.972, "N135": 2.011, "N240": 2.076}, "iao_charge": 0.89, "Ga 2p shift, eV": {"HSE06": 0.5, "r²SCAN": 0.46, "PBEsol": 0.44}, "parts_of_PBEsol's_shift_eV": {"initial_state": 0.35, "final_state": 0.09}}, {"atom": "N153", "place": "1.3 Å into the amorphous Si₃N₄ from interface 1", "bonds_angstrom": {"H154": 1.03, "Si200": 1.849, "Si218": 1.862, "Ga144": 2.089}, "iao_charge": -0.89, "N 1s shift, eV": {"HSE06": 1.49, "r²SCAN": 1.51, "PBEsol": 1.34}, "parts_of_PBEsol's_shift_eV": {"initial_state": 0.61, "final_state": 0.73}}], "with_the_defect": [{"charge": "+1", "net_spin_moment_mu_B": 0, "Fermi levels at which our DFT code's HSE06 has it lowest of the charges that stayed at the defect, in eV over the valence edge of GaN where that layer comes nearest, in a gap of 3.21 eV": [0.0, 2.3], "place": "1.5 Å into the amorphous Si₃N₄ from interface 1", "new_bonds_angstrom": {"H154–N272": 1.03, "Si218–Si229": 2.46}, "broken_bonds_angstrom": {"N153–H154": 2.28}, "atoms_with_a_hole": [{"atom": "Si218", "which": "1.8 Å from the defect's centre", "place": "2.2 Å into the amorphous Si₃N₄ from interface 1", "bonds_angstrom": {"N276": 1.75, "N269": 1.759, "N153": 1.767, "Si229": 2.461}, "iao_charge": 1.2, "Si 2p shift, eV": {"HSE06": -0.25, "r²SCAN": -0.32, "PBEsol": -0.26}, "parts_of_PBEsol's_shift_eV": {"initial_state": 0.08, "final_state": -0.34}, "change_eV": {"HSE06": -0.35, "r²SCAN": -0.4, "PBEsol": -0.35}, "parts_of_PBEsol's_change_eV": {"initial_state": -0.08, "final_state": -0.27}, "size_check_eV": 0.02}, {"atom": "Ga142", "which": "2.7 Å from the defect's centre", "place": "1.1 Å into the GaN from interface 1", "bonds_angstrom": {"N121": 1.872, "N126": 1.875, "N135": 1.885}, "bond_angles_degrees": [117, 118, 120], "iao_charge": 0.93, "Ga 2p shift, eV": {"HSE06": 1.3, "r²SCAN": 1.2, "PBEsol": 1.12}, "parts_of_PBEsol's_shift_eV": {"initial_state": 1.22, "final_state": -0.1}, "change_eV": {"HSE06": 0.8, "r²SCAN": 0.74, "PBEsol": 0.68}, "parts_of_PBEsol's_change_eV": {"initial_state": 0.87, "final_state": -0.19}, "size_check_eV": 0.0}, {"atom": "N153", "which": "2.7 Å from the defect's centre", "place": "1.3 Å into the amorphous Si₃N₄ from interface 1", "bonds_angstrom": {"Si218": 1.767, "Si200": 1.799, "Ga144": 1.99}, "bond_angles_degrees": [116, 117, 120], "iao_charge": -1.03, "N 1s shift, eV": {"HSE06": 0.14, "r²SCAN": 0.14, "PBEsol": 0.1}, "parts_of_PBEsol's_shift_eV": {"initial_state": -0.19, "final_state": 0.29}, "change_eV": {"HSE06": -1.35, "r²SCAN": -1.37, "PBEsol": -1.24}, "parts_of_PBEsol's_change_eV": {"initial_state": -0.79, "final_state": -0.45}, "size_check_eV": 0.01}], "near_atoms_angstrom": {"Si229": [-0.42, 0.54, 1.41], "Si218": [0.91, -1.4, 0.69], "N276": [-0.23, -2.41, -0.18], "N153": [2.41, -1.11, -0.2], "Ga142": [-0.79, 0.39, -2.55], "N291": [-0.32, 2.28, 1.47], "N242": [-2.19, 0.67, 1.68], "N126": [0.54, -0.91, -2.8], "H160": [1.57, 2.67, -0.55], "N285": [-0.2, 0.19, 3.14], "Ga144": [2.32, -0.53, -2.11], "N269": [1.28, -1.86, 2.34], "Ga141": [0.09, -2.68, -2.09], "Si211": [-1.81, -2.89, 0.33], "H154": [3.37, 0.95, -0.28], "N121": [-0.33, 2.18, -2.82], "H159": [-1.75, 3.15, -0.61]}, "PBEsol's initial-state changes of the near atoms' lines, with no hole, eV": {"Si229 2p": 0.34, "Si218 2p": -0.08, "N276 1s": 0.41, "N153 1s": -0.79, "Ga142 2p": 0.87, "N291 1s": 0.46, "N242 1s": 0.33, "N126 1s": 0.61, "N285 1s": 0.0, "Ga144 2p": 0.18, "N269 1s": 0.1, "Ga141 2p": 0.34, "Si211 2p": 0.23, "N121 1s": 0.47}}, {"charge": "−1", "net_spin_moment_mu_B": 0, "Fermi levels at which our DFT code's HSE06 has it lowest of the charges that stayed at the defect, in eV over the valence edge of GaN where that layer comes nearest, in a gap of 3.21 eV": [2.31, 3.21], "place": "1.5 Å into the amorphous Si₃N₄ from interface 1", "new_bonds_angstrom": {"Ga142–H154": 1.6, "Si218–Si229": 2.42}, "broken_bonds_angstrom": {"N153–H154": 3.7}, "atoms_with_a_hole": [{"atom": "Si218", "which": "1.8 Å from the defect's centre", "place": "2.2 Å into the amorphous Si₃N₄ from interface 1", "bonds_angstrom": {"N153": 1.754, "N276": 1.759, "N269": 1.772, "Si229": 2.418}, "iao_charge": 1.18, "Si 2p shift, eV": {"HSE06": -1.22, "r²SCAN": -1.25, "PBEsol": -1.13}, "parts_of_PBEsol's_shift_eV": {"initial_state": -0.78, "final_state": -0.35}, "change_eV": {"HSE06": -1.31, "r²SCAN": -1.33, "PBEsol": -1.22}, "parts_of_PBEsol's_change_eV": {"initial_state": -0.94, "final_state": -0.28}, "size_check_eV": -0.02}, {"atom": "Ga142", "which": "2.3 Å from the defect's centre", "place": "0.7 Å into the GaN from interface 1", "bonds_angstrom": {"H154": 1.598, "N121": 1.945, "N126": 1.956, "N135": 1.964}, "iao_charge": 0.73, "Ga 2p shift, eV": {"HSE06": -0.49, "r²SCAN": -0.47, "PBEsol": -0.46}, "parts_of_PBEsol's_shift_eV": {"initial_state": -0.3, "final_state": -0.16}, "change_eV": {"HSE06": -0.99, "r²SCAN": -0.93, "PBEsol": -0.9}, "parts_of_PBEsol's_change_eV": {"initial_state": -0.65, "final_state": -0.25}, "size_check_eV": -0.01}, {"atom": "N153", "which": "2.7 Å from the defect's centre", "place": "1.3 Å into the amorphous Si₃N₄ from interface 1", "bonds_angstrom": {"Si218": 1.754, "Si200": 1.777, "Ga144": 1.981}, "bond_angles_degrees": [116, 119, 120], "iao_charge": -1.02, "N 1s shift, eV": {"HSE06": -0.75, "r²SCAN": -0.71, "PBEsol": -0.71}, "parts_of_PBEsol's_shift_eV": {"initial_state": -1.06, "final_state": 0.35}, "change_eV": {"HSE06": -2.24, "r²SCAN": -2.22, "PBEsol": -2.05}, "parts_of_PBEsol's_change_eV": {"initial_state": -1.67, "final_state": -0.38}, "size_check_eV": -0.04}], "near_atoms_angstrom": {"H154": [-0.84, 0.59, -0.57], "Si229": [-0.42, 0.5, 1.33], "Si218": [0.9, -1.43, 0.72], "Ga142": [-0.8, 0.43, -2.16], "N276": [-0.23, -2.44, -0.16], "N153": [2.38, -1.19, -0.19], "N291": [-0.31, 2.25, 1.48], "N242": [-2.19, 0.64, 1.69], "N126": [0.53, -0.87, -2.77], "Ga144": [2.31, -0.49, -2.04], "N285": [-0.18, 0.19, 3.13], "H160": [1.52, 2.69, -0.56], "N269": [1.29, -1.9, 2.38], "Ga141": [0.09, -2.64, -2.08], "Si211": [-1.81, -2.91, 0.33], "N121": [-0.34, 2.19, -2.85], "Ga137": [1.42, 2.64, -2.13]}, "PBEsol's initial-state changes of the near atoms' lines, with no hole, eV": {"Si229 2p": -0.25, "Si218 2p": -0.94, "Ga142 2p": -0.65, "N276 1s": -0.22, "N153 1s": -1.67, "N291 1s": -0.21, "N242 1s": -0.3, "N126 1s": -0.37, "Ga144 2p": -0.57, "N285 1s": -0.73, "N269 1s": -0.5, "Ga141 2p": -0.3, "Si211 2p": -0.29, "N121 1s": -0.59, "Ga137 2p": -0.45}}], "agreement_of_the_functionals_on_the_changes": {"margin": 0.1, "all methods": {"on_each_atom's_sign": {"agree": 6, "disagree": 0}, "on_each_pair's_order": {"agree": 14, "disagree": 0, "too_close_to_tell": 1}}, "r²SCAN against HSE06": {"on_each_atom's_sign": {"agree": 6, "disagree": 0}, "on_each_pair's_order": {"agree": 14, "disagree": 0, "too_close_to_tell": 1}, "mean_difference": -0.0117, "mean_absolute_difference_as_percent_of_the_mean_size": 3.3, "mean_absolute_difference_in_changes_between_atoms_as_percent_of_their_mean_size": 4.4}, "PBEsol against HSE06": {"on_each_atom's_sign": {"agree": 6, "disagree": 0}, "on_each_pair's_order": {"agree": 14, "disagree": 0, "too_close_to_tell": 1}, "mean_difference": 0.06, "mean_absolute_difference_as_percent_of_the_mean_size": 8.5, "mean_absolute_difference_in_changes_between_atoms_as_percent_of_their_mean_size": 10.2}}, "median minutes for one hole on 32 CPUs, with each functional starting from the last one's orbitals": {"PBEsol": 5.4, "r²SCAN": 5.7, "HSE06": 48.3}, "run_times": ["single points of the ground state in VASP, in PBEsol, then r²SCAN, then HSE06, 3 runs (291 to 292 atoms): 6,044 to 8,676 s each on 32 vCPUs (AMD EPYC, Intel Xeon).", "single points with a core hole in VASP, in PBEsol, then r²SCAN, then HSE06, 17 runs (291 to 292 atoms): 1,924 to 5,136 s each on 32 vCPUs (AMD EPYC, Intel Xeon).", "single points with a core hole in VASP, in PBEsol, then r²SCAN (291 atoms): 1,027 s on 32 vCPUs (AMD EPYC)."]}